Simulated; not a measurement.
{"formula": "PtSe2", "space_group": "P-3m1", "property": "the optical frequencies, with the atoms that move in each", "method": {"name": "lattice dynamics at Γ, starting from the crystal as relaxed in RPBE", "program": "our DFT code", "run_in": "RPBE", "as_run": ["Our DFT code calculated the vibrations at Γ by perturbation theory in RPBE, for the relaxed crystal."], "in_general": "The harmonic frequencies at the zone centre of the primitive cell are calculated in the ground state's own method and magnetic order, for a metal or an insulator. They leave out the longitudinal shift, anharmonicity and the rest of the zone, so they can't show that a crystal is stable. Against 15 or more crystals' measurements, r²SCAN's and HSE06's highest frequency was typically 2 or 3% off, more if soft. Our DFT code gives the force constants, or VASP the forces on displaced atoms, from which our own scripts take them. The scripts impose the crystal's symmetry and the acoustic sum rule, and find the modes."}, "notes": ["Our DFT code calculated the vibrations at Γ by perturbation theory in RPBE, for the relaxed crystal."], "caution": "Some of these results are doubtful; see the notes after them.", "structure": {"cell": {"a": 3.778, "c": 7.95}, "sites": [["Pt", "1a", 0, 0, 0], ["Se", "2d", "1/3", "2/3", 0.1647]], "relaxed_in": "RPBE", "starting_structure": "a measured one from the Crystallography Open Database"}, "values": {"lowest_optical_vibration_at_Γ_in_cm⁻¹": 166, "highest_vibration_at_Γ_without_the_longitudinal_shift_in_cm⁻¹": 219}, "notes_on_the_results": {"notes": ["Optical vibrations at Γ in cm⁻¹, each with the element that has the largest share of its kinetic energy: 166 (×2, 100% Se), 193 (100% Se), 208 (×2, 55% Se), 219 (55% Se). In a polar crystal these are the transverse frequencies.", "Each element's frequency in cm⁻¹, if one of its atoms moved in every primitive cell, all in step, with the other atoms held, as a root mean square over sites and directions: Pt 141 and Se 167. That leaves out the forces between an atom and its own copies, the nearest 3.8 Å away, so an atom that moved alone could be far faster. The root mean square of all the frequencies at Γ, with the three acoustic ones as zero, is 159 cm⁻¹."], "on_the_method": {"caveats": ["Its layers, chains or molecules are all but unbound in this functional, so its volume probably depends on where the relaxation stopped."]}}, "run_times": {"this_calculation": ["Our DFT code, RPBE DFPT Γ-point phonons with their ground state (3 atoms, 243 k-points): 11 s on 4 vCPUs (AMD EPYC)."]}}